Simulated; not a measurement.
{"formula": "Li4CoPdO6", "space_group": "C2", "property": "magnetic ordering temperature, exchange couplings and magnons", "method": {"name": "r²SCAN+U (U = 2.3 eV on Co) fit to collinear orders' energies, with a classical Monte Carlo", "program": "The DFT code and UppASD 6.0.2", "known_error": "On oxides and fluorides with a U it was mostly too low, and came within a quarter of the measured ordering temperature for 7 of 9 in our first test but only 1 of 11 in a second, where it gave 0.1 to 2 times the measured one, and it was far too high for a ferromagnetic iodide."}, "notes": ["These values belong to the calculated collinear order, which may well not be the real one, and another order would have others.", "The couplings are from the energies of collinear orders, with the relaxed crystal held. 10 runs were made, in cells of up to 24 atoms. The k-meshes have 48 to 50 points.", "They are fitted to E = −Σ J e·e over pairs of unit vectors, so a positive J favours parallel spins. There are 5 couplings, out to 6.5 Å, which take in those of longer bonds. They have as many terms as there are energies, so nothing tests the fit.", "The model leaves out anisotropy, which can hold a collinear order against a small gain.", "The Curie–Weiss temperature is much rougher than an ordering temperature, and can have the wrong sign where couplings compete.", "A coupling's neighbours are the number of such pairs that an atom of its first site has, on average.", "With the same couplings, quantum spins S would have mean-field and Curie–Weiss temperatures (S + 1)/S times as large as these classical ones.", "With a U the couplings and magnons may still be too strong. Classical spins order too low, which can hide that in the temperature.", "The remaining notes are on the crystal's structure and ground state.", "In our tests on oxides, the gap in r²SCAN with a U missed measured ones by 0.5 eV on average, and was about as often too wide as too narrow.", "r²SCAN+U can choose the wrong magnetic order, or give one to a crystal that really has none."], "caution": "Some of these results are doubtful; see the notes after them.", "values": {"neel_temperature_K": null, "mean_field_temperature_K": null, "curie_weiss_temperature_K": -3.0, "model_keeps_the_order": false, "magnon_bandwidth_meV": null, "mean_spins_with_what_they_induce_μB": {"Co": 1.0}, "chief_couplings": [{"pair": "Co–Co", "distance_Å": 4.98, "neighbours": 2, "spins": "opposed", "J_meV": -0.11}, {"pair": "Co–Co", "distance_Å": 4.99, "neighbours": 4, "spins": "half opposed", "J_meV": -0.08}, {"pair": "Co–Co", "distance_Å": 5.02, "neighbours": 2, "spins": "parallel", "J_meV": 0.03}, {"pair": "Co–Co", "distance_Å": 5.77, "neighbours": 2, "spins": "opposed", "J_meV": -0.09}, {"pair": "Co–Co", "distance_Å": 6.46, "neighbours": 4, "spins": "half opposed", "J_meV": -0.04}]}, "structure": {"cell": {"a": 4.976, "b": 8.659, "c": 5.019, "beta": 109.54}, "sites": [["Li", "2a", 0, 0, 0], ["Li", "2a", 0, 0.3276, 0], ["Li", "2a", 0, 0.6722, 0], ["Li", "2b", 0, 0.1653, 0.5], ["Co", "2b", 0, 0.8328, 0.5], ["Pd", "2b", 0, 0.4998, 0.5], ["O", "4c", 0.223, 0.6742, 0.7312], ["O", "4c", 0.2371, 0.8372, 0.2746], ["O", "4c", 0.2399, 0.9851, 0.7291]], "relaxed_in": "r²SCAN+U (U = 2.3 eV on Co)", "starting_structure": "a calculated one from the Open Quantum Materials Database"}, "ground_state": {"method": "r²SCAN+U", "program": "dft", "energy_above_hull_meV_per_atom": 9, "magnetic_order": "antiferromagnetic"}, "notes_on_the_results": {"notes": ["All of one atom's couplings add up to: Co +0.45 meV. In such a sum each counts as positive where it favours this order. In the model, parallel spins lie 0.62 meV per spin above this order, with the structure held.", "Cooled in UppASD, the model ends in a spiral or canted state, 0.03 meV per spin below this order. That gain is 13.2% of the cooled state's energy. In that state the Co–Co pairs at 4.99 Å that are parallel in this order have a mean cosine of −0.22, and the Co–Co pairs at 4.99 Å that are opposed in this order have a mean cosine of −0.22.", "In a classical Monte Carlo (UppASD) the cooled state orders at 1.2 K, against 2.0 K in mean field. Since that state isn't the collinear order that was calculated, neither of its temperatures is given as a value."]}, "run_times": {"this_property": ["r²SCAN+U single point, 4 runs (24 atoms, 48 k-points, spin-polarised): 19 to 24 s each on 16 vCPUs (Intel Xeon), summing to 83 s.", "r²SCAN+U single point, 6 runs (24 atoms, spin-polarised): from 33 s to 64 s (both of those: 48 k-points) on 4 vCPUs (Intel Xeon), summing to 5.5 min.", "UppASD, classical Heisenberg Monte Carlo temperature scan with the model's ground state (2 spins and 14 couplings per cell, supercells of some thousands of spins): 41 s on 16 vCPUs (AMD EPYC).", "Together these used 55 vCPU-minutes."]}}